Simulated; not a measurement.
{"formula": "AuSeO3", "space_group": "P-1", "property": "band gap under pressure", "method": {"name": "r²SCAN+rVV10, from cells of slightly less and more volume with the shape and atoms relaxed, at 0 K", "program": "dft", "known_error": "In our tests of r²SCAN on nine mostly stiff crystals without moments, the gap's dE/d ln V was on average 1.0 eV from the measured one and its dE/dP 7 meV per GPa, though a soft crystal's error per GPa can be many times that."}, "notes": ["Its molecules, chains or layers are only weakly bound to one another, so the modulus, and any slope per GPa, is rough.", "The slopes leave out spin–orbit coupling, which can change them."], "caution": "The crystal's structure or ground state is in some doubt; see the notes after the results.", "values": {"gap_slope_with_pressure_meV_per_GPa": -149, "gap_slope_with_log_volume_eV": 3.52, "least_direct_gap_slope_with_log_volume_eV": 3.02, "hydrostatic_bulk_modulus_GPa": 23.6}, "structure": {"cell": {"a": 4.79, "b": 5.74, "c": 6.713, "alpha": 106.17, "beta": 94.4, "gamma": 111.46}, "sites": [["Au", "1a", 0, 0, 0], ["Au", "1e", 0.5, 0.5, 0], ["Se", "2i", 0.1206, 0.7297, 0.3563], ["O", "2i", 0.1236, 0.9951, 0.2928], ["O", "2i", 0.168, 0.5441, 0.8304], ["O", "2i", 0.4398, 0.6863, 0.2819]], "relaxed_in": "r²SCAN+rVV10", "starting_structure": "a calculated one from the Alexandria database"}, "ground_state": {"method": "r²SCAN+rVV10", "program": "dft", "energy_above_hull_meV_per_atom": 68, "band_gap_eV": 0.5, "band_gap_with_spin_orbit_eV": 0.45, "magnetic_order": "none"}, "notes_on_the_results": {"notes": ["With 2% less and more volume (steps of 0.02 in ln V), and the shape and atoms relaxed, the pressure changes by +0.52 and −0.43 GPa, which is a bulk modulus of 23.6 GPa. Each 1% of volume changes a by 0.13%, b by 0.45% and c by 0.33%, and the angles too.", "The r²SCAN+rVV10 gap changes by −71 meV when squeezed and by +70 meV when stretched, so dE/d ln V is 3.52 eV and dE/dP is −149.0 meV per GPa.", "The least direct gap changes by −60 meV when squeezed and by +61 meV when stretched, so its dE/d ln V is 3.02 eV and its dE/dP is −127.8 meV per GPa.", "The remaining notes are on the crystal's structure and ground state.", "Another structure of this formula, one from Alexandria in space group P-1 too but with its atoms arranged differently, lies 35 meV per atom below the crystal.", "In r²SCAN+rVV10, a gap as narrow as this crystal's is often half the real one, or less."]}, "run_times": {"this_property": ["r²SCAN+rVV10 relaxation in a fixed cell, 11 runs (10 atoms, 280 k-points): from 12 s (1 step) to 30 s (6 steps) on 16 vCPUs (AMD EPYC), summing to 4.0 min.", "r²SCAN+rVV10 single point with band energies, 3 runs (10 atoms, bands at 110 k-points): from 9 s (160 k-points) to 12 s (144 k-points) on 16 vCPUs (AMD EPYC), summing to 30 s.", "Together these used 72 vCPU-minutes."]}}